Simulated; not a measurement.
{"formula": "C12H16Cd5Cl2N28O2", "space_group": "P-1", "property": "relaxed structure and formation energy", "method": {"name": "r²SCAN+rVV10", "program": "dft", "known_error": "On molecular and organic crystals with hydrogen in our tests, none with a Hubbard U, it put 14 formation energies 0.1 eV per atom below their measured enthalpies, and made volumes 5% too small, on average. Its competing phases and elements may have used any of our builds. Put on one zero, their energies agreed within 0.13 meV per atom in nine of ten, but about one magnetic run in fifty ended in another state."}, "notes": ["The hull is built from a list of measured and predicted phases of these elements, in the same method. Most of those were relaxed by a learned potential and then loosely by DFT, which in a few left the potential's cell as it was.", "The formation energy leaves out zero-point energy, which matters with so much hydrogen.", "An organic compound can lie far above the hull and still keep, since its bonds change only over high barriers.", "The groups are judged by their atoms' distances, and leave out bonds to metals.", "A label such as Cd1 counts that element's sites, in the structure's order.", "The formation energy is relative to hcp Cd, graphite, O₂ molecules, N₂ molecules, H₂ molecules and Cl₂ molecules.", "Our list of phases has no other structure of this formula, so none was compared.", "r²SCAN makes azides too stable beside N₂. In our tests without dispersion, 11 metal azides all came out below their measured formation enthalpies (Gray and Waddington, 1956, Proc. R. Soc. Lond. A 235, 106), by 0.5 to 1.1 eV for each N₃ group. So an azide can seem stable though the real one would release energy by giving off N₂.", "The gap in r²SCAN+rVV10 is typically 20 to 30% too narrow, by our tests."], "values": {"formation_energy_eV_per_atom": -0.021, "energy_above_hull_meV_per_atom": 289, "cohesive_energy_eV_per_atom": 4.32, "band_gap_eV": 3.61, "gap_is_direct": false, "least_direct_gap_eV": 3.62, "density_g_per_cm3": 2.61, "volume_Å3_per_atom": 11.92, "magnetic_order": "none", "covalent_groups_of_non_metals_per_formula_unit": {"C6H8N8O": 2, "N3": 4}, "dimensions_of_bonding": 3, "is_polar": false, "nearest_neighbours_Å": {"C–H": 1.09, "N–N": 1.15, "C–N": 1.33, "C–O": 1.43, "Cd–N": 2.29, "Cd–Cl": 2.55}, "neighbours": {"Cd1": "6 N (2 at 2.29, 2 at 2.34 and 2 at 2.36 Å) [CdN₆ octahedron, angles 85 to 95°]", "Cd2": "3 N (1 at 2.31, 1 at 2.32 and 1 at 2.33 Å), 1 O at 2.54 Å and 2 Cl at 2.55 and 2.60 Å [CdN₃OCl₂ octahedron, angles 73 to 106°; 1 more N at 3.02 Å]", "Cd3": "6 N at 2.29 to 2.46 Å [CdN₆ octahedron, angles 75 to 112°; 1 more N at 3.01 Å]", "C1 and C3": "2 N at 1.33 to 1.34 Å (109° apart) and 1 C at 1.48 Å", "C2 and C6": "2 H at 1.09 Å (105 to 107° apart) and 2 C at 1.48 to 1.52 Å (C–C–C 113 to 115°)", "C4 and C5": "2 H at 1.09 to 1.10 Å (108 to 109° apart), 1 O at 1.43 Å and 1 C at 1.52 Å (O–C–C 109 to 114°)", "O": "2 C at 1.43 Å (113° apart) and 1 Cd at 2.54 Å", "N1": "2 N at 1.30 and 1.33 Å (108° apart)", "N2, N4, N5 and N7": "1 N at 1.33 to 1.34 Å, 1 C at 1.33 to 1.34 Å (N–N–C 105 to 107°) and 1 Cd at 2.31 to 2.34 Å", "N3, N6 and N8": "2 N at 1.30 to 1.34 Å (109 to 111° apart) and 1 Cd at 2.29 to 2.46 Å", "N9": "1 N at 1.15 Å", "N10 and N12": "1 N at 1.19 to 1.21 Å and 2 Cd at 2.29 to 2.41 Å", "N11 and N13": "2 N at 1.15 to 1.21 Å (177 to 179° apart)", "N14": "1 N at 1.16 Å and 1 Cd at 2.36 Å (N–N–Cd 128°)", "H1, H2, H3, H4, H5, H6, H7 and H8": "1 C at 1.09 to 1.10 Å", "Cl": "2 Cd at 2.55 and 2.60 Å (89° apart)"}, "shortest_distances_of_other_pairs_Å": {"Cd–Cd": 3.62}, "lowest_mixture_of_other_formulas": [{"formula": "C3H6N6", "space_group": "P2_1/c", "share_of_atoms": 0.385, "formation_energy_eV_per_atom": -0.23}, {"formula": "CdCN2", "space_group": "R-3m", "share_of_atoms": 0.205, "formation_energy_eV_per_atom": -0.051, "structure_is_from": "the Materials Project"}, {"formula": "Cd(NH3)2Cl2", "space_group": "C2/m", "share_of_atoms": 0.169, "formation_energy_eV_per_atom": -0.738, "structure_is_from": "the Materials Project"}, {"formula": "N2", "space_group": "P4_2/mnm", "share_of_atoms": 0.144, "formation_energy_eV_per_atom": -0.047, "structure_is_from": "the Materials Project"}, {"formula": "CdCO3", "space_group": "R-3c", "share_of_atoms": 0.051, "formation_energy_eV_per_atom": -1.547, "structure_is_from": "the Materials Project"}, {"formula": "C", "share_of_atoms": 0.046}], "energy_above_that_mixture_meV_per_atom": 289}, "structure": {"cell": {"a": 7.902, "b": 8.332, "c": 13.236, "alpha": 93.73, "beta": 107.55, "gamma": 108.66}, "sites": [["Cd", "1a", 0, 0, 0], ["Cd", "2i", 0.0419, 0.4908, 0.6414], ["Cd", "2i", 0.5019, 0.3061, 0.1025], ["C", "2i", 0.0533, 0.1813, 0.7796], ["C", "2i", 0.1097, 0.9475, 0.3079], ["C", "2i", 0.275, 0.4693, 0.2423], ["C", "2i", 0.2895, 0.9046, 0.3347], ["C", "2i", 0.4238, 0.7013, 0.4092], ["C", "2i", 0.4441, 0.6181, 0.3099], ["O", "2i", 0.265, 0.7578, 0.3864], ["N", "2i", 0.01, 0.7132, 0.8315], ["N", "2i", 0.0975, 0.4264, 0.2442], ["N", "2i", 0.0982, 0.248, 0.122], ["N", "2i", 0.1182, 0.1633, 0.8822], ["N", "2i", 0.1583, 0.3344, 0.7669], ["N", "2i", 0.2663, 0.3072, 0.932], ["N", "2i", 0.2776, 0.3584, 0.1661], ["N", "2i", 0.2898, 0.4093, 0.8633], ["N", "2i", 0.2999, 0.9924, 0.7151], ["N", "2i", 0.3131, 0.005, 0.0751], ["N", "2i", 0.3106, 0.8596, 0.7233], ["N", "2i", 0.3225, 0.7196, 0.7308], ["N", "2i", 0.3475, 0.882, 0.0516], ["N", "2i", 0.3777, 0.7586, 0.0317], ["H", "2i", 0.0699, 0.9575, 0.3797], ["H", "2i", 0.1386, 0.0729, 0.2831], ["H", "2i", 0.3211, 0.8799, 0.2614], ["H", "2i", 0.4107, 1.0137, 0.3892], ["H", "2i", 0.4012, 0.6103, 0.4638], ["H", "2i", 0.4346, 0.424, 0.6624], ["H", "2i", 0.4829, 0.7133, 0.2599], ["H", "2i", 0.4448, 0.189, 0.549], ["Cl", "2i", 0.1018, 0.3329, 0.492]], "relaxed_in": "r²SCAN+rVV10", "before_relaxation": {"source": "a measured one from the Crystallography Open Database", "space_group": "P-1", "cell": {"a": 8.049, "b": 8.425, "c": 13.213, "alpha": 93.17, "beta": 107.53, "gamma": 109.1}, "sites": [["Cd", "1a", 0, 0, 0], ["Cd", "2i", 0.045, 0.4996, 0.6435], ["Cd", "2i", 0.4961, 0.3031, 0.1054], ["C", "2i", 0.0579, 0.1926, 0.7841], ["C", "2i", 0.1047, 0.9366, 0.3035], ["C", "2i", 0.27, 0.4621, 0.2429], ["C", "2i", 0.2802, 0.8948, 0.3319], ["C", "2i", 0.4139, 0.6942, 0.4061], ["C", "2i", 0.4358, 0.6122, 0.3101], ["O", "2i", 0.2542, 0.746, 0.3814], ["N", "2i", 0.0086, 0.7215, 0.8301], ["N", "2i", 0.0959, 0.4173, 0.245], ["N", "2i", 0.0999, 0.2413, 0.1246], ["N", "2i", 0.1234, 0.1711, 0.8857], ["N", "2i", 0.1595, 0.3437, 0.7702], ["N", "2i", 0.2731, 0.3136, 0.9349], ["N", "2i", 0.2756, 0.3533, 0.168], ["N", "2i", 0.2942, 0.4167, 0.8664], ["N", "2i", 0.3034, 0.9951, 0.7147], ["N", "2i", 0.3057, 0.0051, 0.0752], ["N", "2i", 0.3122, 0.8617, 0.7243], ["N", "2i", 0.3279, 0.7284, 0.7277], ["N", "2i", 0.3461, 0.8896, 0.0484], ["N", "2i", 0.3836, 0.7749, 0.0256], ["H", "2i", 0.0706, 0.9449, 0.3675], ["H", "2i", 0.1305, 0.047, 0.2808], ["H", "2i", 0.309, 0.8749, 0.2672], ["H", "2i", 0.3843, 0.9901, 0.3808], ["H", "2i", 0.4035, 0.615, 0.4563], ["H", "2i", 0.458, 0.4237, 0.6653], ["H", "2i", 0.4643, 0.697, 0.265], ["H", "2i", 0.4742, 0.2064, 0.5584], ["Cl", "2i", 0.1036, 0.3386, 0.4964]]}}, "measured": ["Measured at 113 K: a = 8.049 Å, b = 8.425 Å, c = 13.213 Å, α = 93.17°, β = 107.53° and γ = 109.10° (Cui et al., Crystal Growth & Design, 2010; COD 4501782). The relaxed volume is 2.6% smaller. In the measured cell, the relaxed fractional coordinates put every atom but H within 0.17 Å of its measured place, and every H within 0.23 Å. A measured place of H is often rough, above all where it was found with X-rays, which hardly see H and put it too near the atom that it is bonded to. One N atom's nearest N in the measured crystal lies at 1.17 Å, and in the relaxed one those two lie 1.21 Å apart. Either the calculation or the measurement may be at fault, since published coordinates are often much less sure than the cell."], "notes_on_the_results": {"notes": ["DFT reaches this structure both by itself and after a learned potential has taken the relaxation's first steps. No distortion of lower symmetry was looked for, except any that an order of spins or orbitals brings, so the crystal may be unstable against one.", "Through their 6 N, Cd1 and Cd3 each share corners with 2 Cd (Cd–N–Cd 103 to 116°). Through its 1 O, 3 N and 2 Cl, Cd2 shares an edge with 1 Cd, and a corner with 1 Cd (Cd–N–Cd 116°). That count leaves out C.", "No moments survive from a start with parallel spins.", "The band gap is indirect, from a point near k = (0.2, 0.27, −0.46) to the zone-boundary point k = (0.5, 0, 0). The least direct gap lies at the zone-boundary point k = (0.5, 0, −0.5). Here k is in the reciprocal axes of the conventional cell."]}, "run_times": {"relaxation_and_ground_state": ["The learned potential PET-MAD, first guess at the structure, which DFT may not use (65 atoms): 42 s on 4 vCPUs (AMD EPYC).", "r²SCAN+rVV10 single point, 3 runs (65 atoms): from 24 s (18 k-points, spin-polarised) to 31 s (60 k-points) on 16 vCPUs (AMD EPYC), summing to 80 s.", "r²SCAN+rVV10 relaxation, 2 runs (65 atoms): 40 s (12 k-points, 11 steps) and 43 s (18 k-points, 10 steps) on 16 vCPUs (AMD EPYC).", "r²SCAN+rVV10 single point with band energies, 3 runs (65 atoms, 18 k-points): from 41 s (bands at 66 k-points) to 48 s (bands at 60 k-points) on 16 vCPUs (AMD EPYC), summing to 2.2 min.", "Together these used 82 vCPU-minutes."]}}